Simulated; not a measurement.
{"formula": "Ba2ZnSb2", "space_group": "Ibam", "property": "point defect", "of": {"defect": "Zn on Ba's site"}, "method": {"name": "HSE06 supercell at one k-point, with the atoms held where r²SCAN+rVV10 left them after a search in PBEsol, and corrected for its size", "program": "VASP 6.6.1, with our DFT code for the band gap and the permittivities, and pydefect 0.10.1 for the correction", "known_error": "This sort of defect wasn't checked systematically, but donors' levels deeper than 0.1 eV were 0.3 eV from measured ones on average, and anion vacancies' 0.5 eV."}, "notes": ["Charges from +2 to −2 were calculated, in a supercell of 50 atoms whose images lie 13.1 Å apart. There, at one mean-value k-point, away from Γ, VASP relaxed 20 defect structures with PBEsol, and then, with r²SCAN+rVV10, the best at each charge that the defect held. A relaxation stops, often at its first step in the second functional, once it is predicted to gain under 4 meV more in the first or 8 meV in the second, and that gain is counted. One that runs out of steps may have up to 50 meV left. The size correction (after Kumagai and Oba) uses a static permittivity of 16 to 23 by axis.", "An electron that might trap itself beside it wasn't sought. Only the nearest neighbours are listed, so longer bonds may be left out.", "The remaining notes are on the crystal's structure and ground state.", "Without spin–orbit coupling, a narrow gap in r²SCAN+rVV10 of a compound of Sb, Te, Hg or Tl can be too wide as well as too narrow.", "With spin–orbit coupling a gap in r²SCAN+rVV10 is usually too narrow, so it needn't be nearer the real one than the gap without."], "caution": "Some of these results are doubtful; see the notes after them.", "values": {"host_band_gap_eV": 0.8, "stable_charges": [0, -2], "transition_levels": [{"charges": "0/-2", "above_valence_band_eV": 0.54, "below_conduction_band_eV": 0.26}]}, "structure": {"cell": {"a": 7.197, "b": 14.161, "c": 6.966}, "sites": [["Ba", "8j", 0.2038, 0.3632, 0], ["Zn", "4a", 0, 0, 0.25], ["Sb", "8j", 0.2054, 0.1104, 0]], "relaxed_in": "r²SCAN+rVV10", "starting_structure": "a measured one from the Crystallography Open Database"}, "ground_state": {"method": "r²SCAN+rVV10", "program": "our DFT code", "energy_above_hull_meV_per_atom": 0, "magnetic_order": "none"}, "notes_on_the_results": {"notes": ["VASP then ran HSE06 on four of the defect's structures and on the perfect cell, with the atoms held. Those are the states that were stable in r²SCAN or might become so, and the hybrid hasn't tested any other charge. The valence-band top is the perfect cell's highest level, moved by r²SCAN's step from its k-point to the true top, and the gap of 0.8 eV is HSE06's by our DFT code. These values leave out spin–orbit coupling, which narrows the ground state's gap by 0.20 eV.", "As the Fermi level rises through the gap, the defect's charge goes from 0 to −2. (0/−2) lies 0.54 eV above the valence-band top and 0.26 eV below the conduction-band bottom. It takes more than one electron at once (negative U), and there the charge −1 lies 0.31 eV higher. No positive state was found to be stable in the gap (though the crossing (+2/0) lies only 0.12 eV inside the valence band).", "Counting from the valence-band top, the study from r²SCAN+rVV10's energies, in the same gap, has (0/−2) at 0.39 eV.", "At a charge of 0, it has 3 Sb at 2.76 to 2.90 Å and 1 Ba at 3.52 Å, where Ba had 2 Zn at 3.37 Å, 6 Sb at 3.56 to 3.63 Å and 2 Ba at 4.55 Å (of which 1 Ba is now 4.79 Å away, 2 Zn are now 3.77 to 4.40 Å away and 3 Sb are now 4.74 to 4.90 Å away), and lies 1.5 Å off the site. At a charge of −2, it has 2 Zn at 2.60 Å, 2 Sb at 2.79 to 3.23 Å and 2 Ba at 4.22 to 4.26 Å, where Ba had 2 Zn at 3.37 Å, 6 Sb at 3.56 to 3.63 Å and 2 Ba at 4.55 Å (of which 4 Sb are now 3.95 to 4.26 Å away), and lies 0.8 Å off the site, and 2 Zn atoms have moved 1.5 Å towards the defect's site.", "That near the conduction-band bottom, and at so high a charge, (0/−2) may not lie in the gap at all, given the error of the correction for the cell's size."]}, "run_times": {"this_property": ["Our DFT code, r²SCAN single point, 2 runs (10 atoms): 12 s (32 k-points) and 15 s (128 k-points) on 4 vCPUs (AMD EPYC).", "Our DFT code, r²SCAN single point with band energies (10 atoms, 72 k-points, bands at 80 k-points): 10 s on 16 vCPUs (AMD EPYC).", "Our DFT code, r²SCAN single point with band energies, 2 runs (10 atoms): 9 s (48 k-points, bands at 4 k-points) and 18 s (72 k-points, bands at 22 k-points) on 4 vCPUs.", "Our DFT code, HSE06 single point with band energies (10 atoms, 48 k-points, bands at 2 k-points): 3.6 min on 16 vCPUs (AMD EPYC).", "Our DFT code, r²SCAN DFPT Γ-point phonons, permittivity and Born charges with their ground state (10 atoms, 128 k-points, further k-points of its own for the field's response): 8.3 min on 4 vCPUs (Intel Xeon 6975P-C).", "pydefect, finite-size charge corrections, 22 runs: 2 to 4 s each on 4 vCPUs, summing to 66 s.", "Its runs, timed or not, include those on the perfect crystal, and the semilocal search for the defect's structures."]}}